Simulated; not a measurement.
{"formula": "Ca3Mg2Ag4", "space_group": "C2/m", "property": "plasma frequency and Fermi velocity", "method": {"name": "r²SCAN", "program": "The DFT code and BoltzTraP2 26.3.1", "known_error": "In our tests on 28 metals, its plasma frequencies missed the measured ones by 13% in the median and were mostly too high, most of all in the magnets Fe and FeSn, at 1.7 and 2.6 times the measured."}, "notes": ["BoltzTraP2 interpolated the bands from 5429 irreducible k-points. The sums over the Fermi surface are at 300 K, without spin–orbit coupling. The plasma frequency is Drude's, unscreened. All electrons are taken to have one mean free path λ, which isn't calculated. Correlations that make electrons heavier are left out."], "structure": {"cell": {"a": 10.74, "b": 4.584, "c": 9.203, "beta": 96.74}, "sites": [["Ca", "2a", 0, 0, 0], ["Ca", "4i", 0.3738, 0, 0.6134], ["Mg", "4i", 0.3203, 0, 0.2206], ["Ag", "4i", 0.0835, 0, 0.6315], ["Ag", "4i", 0.2765, 0, 0.9153]], "relaxed_in": "r²SCAN", "starting_structure": "a calculated one from the Alexandria database"}, "values": {"plasma_frequency_eV": 4.95, "rms_fermi_velocity_1e5_m_per_s": 6.76, "resistivity_times_mean_free_path_1e-16_ohm_m2": 14.7, "lowest_plasma_frequency_eV": 3.81, "highest_plasma_frequency_eV": 5.69, "resistivity_times_mean_free_path_along_best_axis_1e-16_ohm_m2": 11.6, "resistivity_times_mean_free_path_along_worst_axis_1e-16_ohm_m2": 22.9}, "ground_state": {"method": "r²SCAN", "program": "dft", "energy_above_hull_meV_per_atom": 28, "magnetic_order": "none"}, "notes_on_the_results": {"notes": ["The plasma frequency is 5.69 eV along b, 5.17 at 14° from the normal to the ab plane and 3.81 at 14° from a, with a root mean square of 4.95. On their own k-mesh, these sums have 0.51 states per eV and atom at the Fermi level.", "The resistivity times λ is 11.6 × 10⁻¹⁶ Ω m² along b, 13.5 at 15° from the normal to the ab plane and 22.9 at 15° from a, with a harmonic mean of 14.7."]}, "run_times": {"this_property": ["r²SCAN single point with band energies, 14 runs (9 atoms, 225 k-points): from 12 s (bands at 86 k-points) to 38 s (bands at 1,086 k-points) on 16 vCPUs (AMD EPYC), summing to 6.1 min.", "BoltzTraP2, band interpolation and Boltzmann transport, 4 runs (9 atoms, 6 bands): from 8 s (86 irreducible k-points) to 23 s (1,969 irreducible k-points) on 4 vCPUs (AMD EPYC), summing to 50 s.", "BoltzTraP2, band interpolation and Boltzmann transport (9 atoms, 6 bands, 5,429 irreducible k-points): 66 s on 32 vCPUs (AMD EPYC).", "Together these used 2.3 vCPU-hours."]}}